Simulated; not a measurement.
{"reaction": "MoOCl4 → MoOCl3 + Cl", "what": "Loss of Cl from tetrachlorooxomolybdenum as a radical, in the gas", "about": "Each species is calculated as one uncharged molecule in vacuum, in its lowest form found, whatever its form in a real solid, liquid or vapour. Molecules are chosen to fill series, and some have never been made.", "series": ["Loss of X from Mo(O)X4 as a radical, in the gas"], "method": {"program": "The DFT code, in Gaussian basis sets, with all electrons and scalar relativity (X2C).", "structures": "Shapes, conformers and spins were searched with the learned potential OrbMol-v2. The lowest few of each spin were then relaxed in PBE0-D3(BJ), which also gave the harmonic vibrations. That used x2c-TZVPPall on C and H, and the energies' basis on other atoms.", "energies": "Single points on those structures, each with a search for lower electronic states, in x2c-TZVPPall (quadruple zeta from K on) with added diffuse functions, and with no counterpoise correction. Open shells are unrestricted, and so is a singlet where that lowers it. Each species has the spin that is lowest in ωB97M-V, which is the main method. ωB97M(2) is a double hybrid. Its second-order term can fail badly for a partly filled d shell, above all in the first row.", "CCSD(T)": "On restricted Hartree–Fock orbitals, in x2c-TZVPPall, plus MP2's change on going to x2c-QZVPPall with added diffuse functions. Hf to Hg instead have cc-pwCVTZ-PP and cc-pwCVQZ-PP, with core potentials. The valence is correlated, with any shells just under it, and the rest is frozen. It isn't extrapolated to a complete basis.", "thermal_terms": "An ideal gas at 1 bar, of rigid rotors with PBE0-D3(BJ)'s unscaled harmonic vibrations. The entropy of modes under about 100 cm⁻¹ is damped by Grimme's formula. Only one conformer counts, so entropies and free energies of floppy molecules are rough. All the methods share these terms, and the spin–orbit shift.", "charges_and_bond_orders": "Intrinsic charges and spin populations come from the DFT code's own form of intrinsic atomic orbitals, and bond orders are Wiberg–Mayer indices in similar orbitals.", "spin_orbit_coupling": "Its shift is that of self-consistent two-component PBE0, in a triple-zeta basis with spin–orbit core potentials on heavy atoms. A light degenerate radical has its first-order lowering instead, and a free F, Cl or Br atom has its hydride's shift plus that lowering (an atom's from the DFT code's built-in PBE atom)."}, "check_against_measurements": "On 30 measured transition metals' bond enthalpies (nearly all to F, Cl or methyl, and none of them to Zr or Hf), ωB97M-V is off by a mean of 18 kJ/mol (4.8%), and passes the marks that were set beforehand. Its changes between like molecules are 23% off, and 47 of the 49 clear ones have the right sign. The other methods' mean errors are PBE0-D3(BJ) 3.7%, r²SCAN-D4 6.2%, ωB97M(2) 5.3%, CCSD(T) 3.8% on 25. CCSD(T)'s leaves out 1 case with a free Cu atom or opposed spins, withheld by a rule made after this check showed that such values can be far off.", "check_of_the_search": "Of 139 random reactions that were searched again, with 2.5 times the effort and other random starts, 0 of 263 species and 2 of 32 saddles came out over 4 kJ/mol lower. The largest fall in a barrier was 41 kJ/mol (13%). The reaction enthalpies moved by a mean of 0.1 kJ/mol (0.04%). That leaves out 1 whose repeat hadn't ended.", "products_less_reactants": {"enthalpy_at_298_K_kJ_per_mol": {"ωB97M-V": 181.2, "PBE0-D3(BJ)": 201.5, "r²SCAN-D4": 229.9, "ωB97M(2)": 202.8, "CCSD(T)": 191.9}, "agreement": "The 5 values agree on its sign. They span 49 kJ/mol, or 27% of ωB97M-V's.", "its_parts_kJ_per_mol": {"ωB97M-V electronic energy": 187.4, "spin–orbit shift": -3.9, "PBE0-D3(BJ) zero-point energy": -5.4, "heating to 298 K": 3.0}, "PBE0-D3(BJ)_entropy_at_298_K_J_per_mol_K": 160, "ωB97M-V_Gibbs_energy_at_1_bar_kJ_per_mol": {"298 K": 133, "500 K": 101, "700 K": 70}, "D3(BJ)_dispersion's_part_of_PBE0's_value_kJ_per_mol": 9.6}, "the_broken_bond_in_PBE0-D3(BJ)": {"ligand": "Cl", "distances_Å": {"Mo–Cl": 2.279}, "bond_order": 0.87, "relaxed_force_constant_N_per_m": 211, "ligand's_intrinsic_charge_e": -0.28, "ligand's_Bader_charge_e": -0.44, "electronic_energy_to_part_the_unrelaxed_fragments_kJ_per_mol": 283, "their_relaxation_afterwards_kJ_per_mol": {"the rest": -75, "the ligand": 0}}, "ceilings_on_the_rate": {"method": "A rough ceiling, as no path was searched: the equilibrium constant, times the rate at which the two products would rejoin if every collision of hard spheres 5 Å across did so, and at most kT/h. A barrier to rejoining, a change of spin or the need to line up makes the real rate lower, perhaps by powers of ten. It's the forward rate alone, in the high-pressure limit, so a small molecule at a reactor's pressure can be far slower, and a surface far faster. The rates aren't checked against measurements, and an error of 10 kJ/mol changes one 8-fold at 300 °C. The methods share their entropies, whose error can be tenfold too, and isn't in the spread.", "200 °C": {"log10_of_the_rate_per_s": {"ωB97M-V": -1.8, "PBE0-D3(BJ)": -4.1, "r²SCAN-D4": -7.2, "ωB97M(2)": -4.2, "CCSD(T)": -3.0}, "spread_across_methods_in_powers_of_ten": 5.4, "in_ωB97M-V": {"set_by": "the products' parting", "ΔH_kJ_per_mol": 181, "log10_of_the_prefactor_of_exp(−ΔH/RT)_per_s": 18.2}}, "300 °C": {"log10_of_the_rate_per_s": {"ωB97M-V": 1.6, "PBE0-D3(BJ)": -0.3, "r²SCAN-D4": -2.8, "ωB97M(2)": -0.4, "CCSD(T)": 0.6}, "spread_across_methods_in_powers_of_ten": 4.4, "in_ωB97M-V": {"set_by": "the products' parting", "ΔH_kJ_per_mol": 181, "log10_of_the_prefactor_of_exp(−ΔH/RT)_per_s": 18.1}}, "400 °C": {"log10_of_the_rate_per_s": {"ωB97M-V": 4.0, "PBE0-D3(BJ)": 2.4, "r²SCAN-D4": 0.2, "ωB97M(2)": 2.3, "CCSD(T)": 3.2}, "spread_across_methods_in_powers_of_ten": 3.8, "in_ωB97M-V": {"set_by": "the products' parting", "ΔH_kJ_per_mol": 181, "log10_of_the_prefactor_of_exp(−ΔH/RT)_per_s": 18.0}}}, "species": [{"species": "MoOCl4", "name": "tetrachlorooxomolybdenum", "formula": "Cl4MoO", "spin": "singlet", "starts_relaxed": {"by the learned potential": 16, "by DFT, until clearly higher": 3}, "in_PBE0-D3(BJ)": {"bonds_to_the_centre": [{"ligand": "O", "count": 1, "distances_Å": {"Mo–O": 1.633}, "bond_order": 2.02, "relaxed_force_constant_N_per_m": 952, "ligand's_intrinsic_charge_e": -0.33}, {"ligand": "Cl", "count": 4, "distances_Å": {"Mo–Cl": 2.278}, "bond_order": 0.87, "relaxed_force_constant_N_per_m": 212, "ligand's_intrinsic_charge_e": -0.28}], "angles_degrees": {"Cl–Mo–Cl": [86, 87, 151], "Cl–Mo–O": [104]}, "centre's_charge_e": {"intrinsic": 1.46, "Bader": 2.42}, "dipole_moment_D": 0.14, "highest_filled_level_eV": -8.86, "orbital_gap_eV": 3.27, "zero_point_energy_kJ_per_mol": 23.4, "entropy_at_298_K_J_per_mol_K": 379, "strongest_harmonic_infrared_bands_[cm⁻¹,km/mol]": [[153, 33], [263, 2], [404, 6], [414, 396], [1096, 101]], "atoms_Å": "Mo 0.000 0.000 0.000; O -0.665 -0.714 1.310; Cl -1.781 0.538 -1.315; Cl 0.373 -1.719 -1.449; Cl 2.239 -0.049 0.415; Cl 0.089 2.211 0.545"}}, {"species": "MoOCl3", "name": "trichlorooxomolybdenum", "formula": "Cl3MoO", "spin": "doublet", "⟨S²⟩_in_ωB97M-V": 0.755, "starts_relaxed": {"by the learned potential": 16, "by DFT, until clearly higher": 5}, "in_PBE0-D3(BJ)": {"bonds_to_the_centre": [{"ligand": "O", "count": 1, "distances_Å": {"Mo–O": 1.642}, "bond_order": 2.01, "relaxed_force_constant_N_per_m": 916, "ligand's_intrinsic_charge_e": -0.41}, {"ligand": "Cl", "count": 3, "distances_Å": {"Mo–Cl": 2.248}, "bond_order": 0.91, "relaxed_force_constant_N_per_m": 267, "ligand's_intrinsic_charge_e": -0.33}], "angles_degrees": {"Cl–Mo–Cl": [103, 114], "Cl–Mo–O": [104, 115]}, "centre's_charge_e": {"intrinsic": 1.36, "Bader": 2.18}, "centre's_intrinsic_spin_population": 0.85, "dipole_moment_D": 0.84, "highest_filled_level_eV": -7.22, "orbital_gap_eV": 2.99, "zero_point_energy_kJ_per_mol": 18.0, "entropy_at_298_K_J_per_mol_K": 374, "strongest_harmonic_infrared_bands_[cm⁻¹,km/mol]": [[146, 5], [235, 2], [406, 17], [435, 208], [1075, 168]], "atoms_Å": "Mo 0.000 0.000 0.000; O -0.150 -1.288 -1.007; Cl -1.936 0.853 0.760; Cl 0.921 -0.864 1.856; Cl 1.513 1.541 -0.625"}}, {"species": "Cl", "name": "chlorine atom", "formula": "Cl", "smiles": "[Cl]", "spin": "doublet", "⟨S²⟩_in_ωB97M-V": 0.752}], "run_times": ["search over shapes, conformers and spins, with the learned potential OrbMol-v2, 2 runs (5 to 6 atoms): 18 to 22 s each on 4 vCPUs (AMD EPYC).", "PBE0-D3(BJ) relaxations and vibrations, in the DFT code, 3 runs (1 to 6 atoms): 5 to 941 s each on 4 vCPUs (AMD EPYC, Intel Xeon).", "single points in four functionals, with PBE0's charges and bond orders, in the DFT code, 3 runs (1 to 6 atoms): 7 to 111 s each on 4 vCPUs (AMD EPYC, Intel Xeon).", "PBE0 single points without and with spin–orbit coupling, in the DFT code, 3 runs (2 to 6 atoms): 3 to 45 s each on 4 vCPUs (AMD EPYC).", "CCSD(T) in a triple-zeta basis, and MP2 in a quadruple-zeta one, in the DFT code (6 atoms): 35 s on 16 vCPUs (AMD EPYC).", "CCSD(T) in a triple-zeta basis, and MP2 in a quadruple-zeta one, in the DFT code (5 atoms): 286 s on 8 vCPUs (AMD EPYC).", "CCSD(T) in a triple-zeta basis, and MP2 in a quadruple-zeta one, in the DFT code (1 atoms): 4 s on 4 vCPUs (AMD EPYC).", "PBE0-D3(BJ) single points of the two unrelaxed fragments, in the DFT code (5 atoms): 9 s on 4 vCPUs (AMD EPYC)."]}